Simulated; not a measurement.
{"series": "Knocking atoms off bare amorphous InGaZnO₄, then modified (added HCl: 2 in the cell, or 1.7 per nm²), along the normal", "what_changes": "the kicked atoms", "about": "These values are gathered from the members' own records, and the series may have further members that aren't given here. A pair of members is compared in the methods that have both. The methods disagree on it if two put it in opposite orders, each by more than any stated margin, and it's otherwise too close to tell if one is within that margin. Signs are counted likewise. A percentage is null where the mean size is within the margin. Agreement between methods doesn't show that they're right.", "quantities": [{"quantity": "the frozen removal energy, in eV", "methods_and_checks": ["In VASP, on few k-points. The energy to take the kicked atoms far away with every atom frozen, theirs and the slab's, as single points on the r²SCAN structure. The slab and the free atoms are each neutral, and each the lowest that a few starting spins led to. The other methods start from r²SCAN's electronic states, and only rVV10 has long-range dispersion. Nothing relaxes, so it's more than a desorption energy. It can't be measured."], "members": [{"member": "Cl from atom 79, with 1 bond to Ga", "r²SCAN": 4.35, "r²SCAN+rVV10": 4.45, "PBEsol": 4.44, "RPBE": 3.95, "HSE06": 4.39}, {"member": "GaCl from atom 93, with 3 bonds to O", "note": "Its own record lists doubts.", "r²SCAN": 7.75, "r²SCAN+rVV10": 8.06, "PBEsol": 7.69, "RPBE": 6.16, "HSE06": 7.76}], "agreement": {"margin": 0.1, "all methods": {"on_each_member's_sign": {"agree": 2, "disagree": 0}, "on_each_pair's_order": {"agree": 1, "disagree": 0}}, "r²SCAN+rVV10 against r²SCAN": {"on_each_member's_sign": {"agree": 2, "disagree": 0}, "on_each_pair's_order": {"agree": 1, "disagree": 0}, "mean_difference": 0.205, "mean_absolute_difference_as_percent_of_the_mean_size": 3.4, "mean_absolute_difference_in_changes_between_members_as_percent_of_their_mean_size": 6.2}, "PBEsol against r²SCAN": {"on_each_member's_sign": {"agree": 2, "disagree": 0}, "on_each_pair's_order": {"agree": 1, "disagree": 0}, "mean_difference": 0.015, "mean_absolute_difference_as_percent_of_the_mean_size": 1.2, "mean_absolute_difference_in_changes_between_members_as_percent_of_their_mean_size": 4.4}, "RPBE against r²SCAN": {"on_each_member's_sign": {"agree": 2, "disagree": 0}, "on_each_pair's_order": {"agree": 1, "disagree": 0}, "mean_difference": -0.995, "mean_absolute_difference_as_percent_of_the_mean_size": 16.4, "mean_absolute_difference_in_changes_between_members_as_percent_of_their_mean_size": 35.0}, "HSE06 against r²SCAN": {"on_each_member's_sign": {"agree": 2, "disagree": 0}, "on_each_pair's_order": {"agree": 1, "disagree": 0}, "mean_difference": 0.025, "mean_absolute_difference_as_percent_of_the_mean_size": 0.4, "mean_absolute_difference_in_changes_between_members_as_percent_of_their_mean_size": 0.9}}}]}